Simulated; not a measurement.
{"formula": "Cs2K(CO3)2", "space_group": "C2/m", "property": "band gap", "method": {"name": "HSE06, without phonons or spin–orbit coupling", "program": "dft", "known_error": "We have no test on such magnets, and in our tests on 44 magnetic insulators of 3d metals HSE06 missed the measured gap by 0.7 eV on average."}, "notes": ["The least direct gap is taken within one spin.", "Coordinates of k are in the reciprocal axes of the conventional cell.", "The remaining notes are on the crystal's structure and ground state.", "r²SCAN can give a metal moments that are too large, or that the real one lacks, and can choose the wrong order."], "caution": "The crystal's structure or ground state is in some doubt; see the notes after the results.", "structure": {"cell": {"a": 10.703, "b": 6.035, "c": 7.19, "beta": 120.7}, "sites": [["Cs", "4i", 0.2155, 0, 0.6711], ["K", "2a", 0, 0, 0], ["C", "4i", 0.4229, 0, 0.2385], ["O", "4i", 0.2938, 0, 0.2062], ["O", "8j", 0.0129, 0.3162, 0.7476]], "relaxed_in": "r²SCAN", "starting_structure": "a calculated one from the Alexandria database"}, "values": {"band_gap_eV": 0.05, "gap_type": "indirect", "valence_top_at": "zone-boundary point k = (0, 0, 0.5)", "conduction_bottom_at": "zone-boundary point k = (1, 0, 0)", "least_direct_gap_eV": 0.12, "least_direct_gap_at": "zone-boundary point k = (1, 0, 0)", "sizes_of_the_largest_moments_within_atomic_spheres_μB": {"O": 0.11}}, "ground_state": {"method": "r²SCAN", "program": "dft", "energy_above_hull_meV_per_atom": 17, "band_gap_eV": 0.0, "magnetic_order": "ferromagnetic", "kind_of_order_is_decided_in_this_method": false}, "notes_on_the_results": {"notes": ["Both edges belong to the minority spin.", "The remaining notes are on the crystal's structure and ground state.", "The magnetic order is undecided, since a rougher run with opposed spins, which are slight within the atomic spheres, ended near or below parallel spins and wasn't followed up.", "The ground state's Fermi level lies less than 0.1 eV above a gap of about 0.6 eV, with 1 electron between them for every 11 atoms, and about 0.1 eV below a gap of about 5.0 eV, with 1 hole between them for every 11 atoms. The crystal's carriers and moments are those of holes in its anions' p bands. A functional without exact exchange spreads such holes too far, and so can a hybrid on the same symmetric structure. A real crystal would probably trap them, on single anions or in bonds between two, and not be a magnetic metal."]}, "run_times": {"this_property": ["HSE06 single point with band energies, 2 runs (11 atoms, 100 k-points, spin-polarised): 32 s (bands at 5 k-points) and 48 s (bands at 8 k-points) on 16 vCPUs."]}}